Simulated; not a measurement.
{"formula": "ScRh3Si7", "space_group": "R-3c", "property": "dilute substitutional solute", "of": {"solute": "V"}, "method": {"name": "r²SCAN supercell, relaxed in a fixed cell and corrected for its strain", "program": "dft", "known_error": "In pure non-magnetic metals, plain r²SCAN missed 22 measured heats of solution by 0.13 eV on average and up to 0.5, 32 changes of volume by 0.6 Å³ and up to 3.8, with transition metals' the worst, and 18 bindings with a vacancy by 0.07 eV and up to 0.2, and all three heats at saturation were 0.3 to 0.7 eV too high; no compound was checked."}, "notes": ["One atom of V took the place of one of Sc or Si or Rh in a supercell of 88 atoms that repeats every 10.9 Å, and the atoms were relaxed in the fixed cell. Each of four unlike sites was calculated.", "An element's sites are numbered in the order in which the structure lists them."], "structure": {"cell": {"a": 7.528, "c": 19.627}, "sites": [["Sc", "6b", 0, 0, 0], ["Rh", "18e", 0.3227, 0, 0.25], ["Si", "6a", 0, 0, 0.25], ["Si", "36f", 0.0115, 0.2016, 0.1366]], "relaxed_in": "r²SCAN", "starting_structure": "a measured one from the Crystallography Open Database"}, "values": {"replaces": "Sc", "heat_of_solution_from_its_element_eV": 0.03, "chemical_potential_of_the_replaced_atom_for_that_heat_from_its_element_eV": -2.08, "heat_of_solution_at_saturation_eV": 1.43, "change_of_volume_Å3_per_solute_atom": -2.6, "solute_moment_μB": 2.6}, "ground_state": {"method": "r²SCAN", "program": "dft", "energy_above_hull_meV_per_atom": 2, "magnetic_order": "none"}, "notes_on_the_results": {"notes": ["Its heat of solution on Sc is 0.03 eV, counted from bcc V (space group Im-3m). That is for the growth of the host that favours the solute most, with a chemical potential, counted from the element at 0 K, of −2.08 eV for Sc, in equilibrium with elemental Si, solid Rh₃Si₄ from the Materials Project and solid ScRhSi₂ from the Materials Project. The heat would be 0.22 eV on Si2, 0.24 eV on Rh and 0.25 eV on Si1, in the growth that favours each. At saturation the heat on Sc is 1.43 eV, with chemical potentials, counted from the elements at 0 K, of −1.39 eV for V and −2.08 eV for Sc, in equilibrium with elemental Si, solid Rh₃Si₄ from the Materials Project, solid ScRhSi₂ from the Materials Project and solid VSi₂ from the Materials Project. The higher the heat at saturation, the less dissolves.", "With the V on Sc, relaxing moves the nearest atoms: 6 Rh by under 0.01 Å; 12 Si by 0.02 Å inwards. The V stays on the site, and as nearest neighbours has 6 Rh at 3.03 Å and 12 Si at 3.04 to 3.13 Å. By the cell's stress and the host's bulk modulus, each atom of V would shrink the crystal by 2.6 Å³, or 18% of a mean atom's volume. The V has a moment of 2.62 μB. A real solute's may fluctuate or be screened, which this calculation can't show, and its size and heat depend on it. The cell has a net moment of 2.93 μB, along the solute's.", "On Si2 the V would change the volume by +2.5 Å³, has a moment of 1.82 μB, and has 3 Rh at 2.52 to 2.61 Å and 5 Si at 2.54 to 2.78 Å. On Rh it would change the volume by +2.0 Å³, has a moment of 1.03 μB, and has 7 Si at 2.40 to 2.49 Å. On Si1 it would change the volume by +2.8 Å³, has a moment of 1.56 μB, and has 3 Rh at 2.54 Å and 6 Si at 2.63 Å.", "No site between the atoms was calculated. Each cell was relaxed again after the V had been pushed 0.3 Å off its place, so that no symmetry could hold it. That gained no more than 0.02 eV. A lower form may still have been missed. Zero-point motion and the entropy of vibrations are left out."]}, "run_times": {"this_property": ["Choice of a supercell: 2 s on 16 vCPUs (AMD EPYC).", "r²SCAN single point, 11 runs: from 11 s (22 atoms, 448 k-points) to 9.0 min (88 atoms, 112 k-points, spin-polarised) on 16 vCPUs, summing to 30 min.", "r²SCAN relaxation in a fixed cell, 16 runs (88 atoms, 3×3×3 k-mesh): from 28 s (4 steps) to 5.3 min (spin-polarised, 6 steps) on 16 vCPUs, summing to 38 min.", "Together these used 18 vCPU-hours.", "Its runs, timed or not, include those on the perfect crystal, but not any shared ones behind its elements' energies and its competing phases."]}}